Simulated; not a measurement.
{"formula": "YNiAl", "space_group": "P-62m", "property": "relaxed structure and ground state", "method": {"name": "PBE", "program": "dft", "in_general": "The crystal is relaxed with density functional theory in a plane-wave PAW code, using PBE, a GGA functional, with spin. DFT starts from a learned potential's guess (PET-MAD or PET-OMat) where that lies near the starting structure, and from the starting structure too where the guess goes far. A few collinear magnetic orders are tried wherever a moment survives, and the relaxation keeps the starting symmetry unless such an order lowers it. All this is at 0 K, for perfectly ordered crystals, without zero-point energy, spin–orbit coupling, a Hubbard U or long-range dispersion forces."}, "values": {"volume_Å3_per_atom": 18.3, "density_g_per_cm3": 5.28, "formation_energy_eV_per_atom": -0.606, "band_gap_eV": 0.0, "magnetic_order": "none"}, "structure": {"cell": {"a": 7.04, "c": 3.837}, "sites": [["Y", "3f", 0.4169, 0, 0], ["Ni", "1a", 0, 0, 0], ["Ni", "2d", "1/3", "2/3", 0.5], ["Al", "3g", 0.7638, 0, 0.5]], "relaxed_in": "PBE", "starting_structure": "a calculated one from the Materials Project", "before_relaxation": {"space_group": "P-62m", "cell": {"a": 6.938, "c": 3.888}, "sites": [["Y", "3f", 0.417, 0, 0], ["Ni", "1a", 0, 0, 0], ["Ni", "2d", "1/3", "2/3", 0.5], ["Al", "3g", 0.7675, 0, 0.5]]}}, "notes_on_the_results": {"notes": ["Relaxed YNiAl: space group P-62m, 9 atoms in the primitive cell, 18.30 Å³ per atom, 5.28 g/cm³", "Neighbours: Y has 5 Ni (4 at 2.86 and 1 at 2.93 Å), 6 Al (2 at 3.11 and 4 at 3.19 Å) and 4 Y at 3.66 Å. Ni1 has 6 Al at 2.54 Å and 3 Y at 2.93 Å. Ni2 has 3 Al at 2.75 Å and 6 Y at 2.86 Å. Al has 4 Ni (2 at 2.54 and 2 at 2.75 Å), 2 Al at 2.88 Å and 6 Y (2 at 3.11 and 4 at 3.19 Å). The shortest Ni–Ni distance is 3.84 Å.", "Formation energy: −0.606 eV per atom, from hcp Y (space group P6_3/mmc), ferromagnetic fcc Ni (space group Fm-3m) and fcc Al (space group Fm-3m).", "Magnetism: no moments. No lower state came from starting with parallel or opposed spins.", "Band gap (PBE): none, so it is a metal. The density of states at the Fermi level, averaged over about 0.1 eV, is 0.84 per eV per atom."]}, "run_times": {"this_calculation": ["PBE single point, 12 runs: from 6 s (9 atoms, 225 k-points, light settings) to 25 s (18 atoms, 5×5×5 k-mesh, spin-polarised, light settings) on 4 vCPUs (AMD EPYC), summing to 2.3 min.", "PBE single point (18 atoms, 162 k-points, spin-polarised, light settings): 16 s on 16 vCPUs (AMD EPYC).", "PBE relaxation, 2 runs (9 atoms, 5 steps): 17 s (270 k-points) and 19 s (637 k-points) on 4 vCPUs (AMD EPYC).", "PBE single point with band energies (9 atoms, 360 k-points, bands at 144 k-points): 13 s on 4 vCPUs (AMD EPYC).", "Together these used 17 vCPU-minutes."]}}